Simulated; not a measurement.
{"formula": "PuSbI6", "space_group": "C2", "property": "refractive index and optical absorption", "method": {"name": "r²SCAN+rVV10 by independent particles, moved to HSE06's gap, without excitons, local fields, phonons or spin–orbit coupling", "program": "dft", "known_error": "We have no test on magnets, and in our tests on 54 other crystals with direct gaps over 1.2 eV, it missed the refractive index measured below the gap by 3% on average."}, "notes": ["Spin–orbit coupling, which is left out, splits a partly filled f shell, and may change the gap and this spectrum markedly.", "The onsets share the error of HSE06's gap. We have no test on such magnets, and in our tests on four magnetic dioxides of actinides HSE06 missed the measured gap by 0.3 eV on average.", "Coordinates of k are in the reciprocal axes of the conventional cell.", "The remaining notes are on the crystal's structure and ground state.", "A partly filled 5f shell has several states in r²SCAN, and a calculation can end in one that is up to 0.1 eV per atom above the lowest, with another gap and another ranking of the magnetic orders.", "r²SCAN puts the filled 5f levels of plutonium too high and the empty ones too low, so the real gap may be much wider than r²SCAN's, as it was by 1.5 to 2 eV in our tests of three dioxides.", "With spin–orbit coupling a gap in r²SCAN+rVV10 is usually too narrow, so it needn't be nearer the real one than the gap without.", "r²SCAN+rVV10 can choose the wrong magnetic order, or give one to a crystal that really has none."], "caution": "The crystal's structure or ground state is in some doubt; see the notes after the results.", "structure": {"cell": {"a": 7.574, "b": 13.124, "c": 7.377, "beta": 109.85}, "sites": [["Pu", "2a", 0, 0, 0], ["Sb", "2a", 0, 0.6666, 0], ["I", "4c", 0.2446, 0.83, 0.257], ["I", "4c", 0.2436, 0.6671, 0.7486], ["I", "4c", 0.2468, 0.5037, 0.2524]], "relaxed_in": "r²SCAN+rVV10", "starting_structure": "a calculated one from the Open Quantum Materials Database"}, "values": {"refractive_index_at_long_wavelengths": 2.24, "electronic_permittivity": 5.0, "refractive_index_at_589_nm": 2.35, "refractive_index_at_589_nm_by_polarisation": {"perpendicular to the ab plane": 2.31, "at 5° from a": 2.37, "nearly perpendicular to the ac plane": 2.37}, "birefringence_at_long_wavelengths": 0.045, "birefringence_at_589_nm": 0.056, "abbe_number": null, "onset_of_direct_absorption_at_1_per_μm_eV": 2.82, "onset_above_band_gap_eV": 0.2, "onset_of_direct_absorption_at_10_per_μm_eV": 4.14, "direct_absorption_at_589_nm_per_μm": 0, "efficiency_of_an_ideal_solar_cell_0.5_μm_thick_by_direct_absorption_percent": 4.5}, "ground_state": {"method": "r²SCAN+rVV10", "program": "dft", "energy_above_hull_meV_per_atom": 13, "magnetic_order": "ferromagnetic", "kind_of_order_is_decided_in_this_method": false}, "notes_on_the_results": {"notes": ["Every transition is moved up by 1.60 eV, which makes the least direct gap 2.64 eV, as in HSE06. The band gap in HSE06 is 2.62 eV, and without phonons nothing is absorbed between the two.", "The transition across r²SCAN+rVV10's least direct gap, at the zone-boundary point k = (0.5, 0.5, −0.5), is forbidden or nearly so: its Kane energy 2|p|²/m is under 0.01 eV. The first transition at that point whose mean Kane energy is 1 eV or more lies 1.94 eV higher.", "The polarisations' onsets lie close together: their spread, from where one reaches 1 per μm to where all do, is 0.04 eV.", "Up to 10 eV, the mean ε₂, smoothed by 0.1 eV, has peaks of 0.21 at 2.9 eV, 9.0 at 5.2 eV and 5.8 at 9.1 eV.", "The mean index rises by 0.1003 from 656 to 486 nm, for an Abbe number of 13.5, which doesn't count, since the crystal absorbs at or near those wavelengths.", "Sunlight (AM1.5G) offers 4.8 mA/cm² above the band gap of 2.62 eV, of which a film 500 nm thick on a mirror, with no reflection at its front, absorbs 2.1. With only the radiative loss of a perfect absorber with that gap, a film's efficiency would be 4.5%. That is as uncertain as the absorption near the edge.", "The shift exceeds the gap that it corrects, so the strength of the absorption near the edge is uncertain. Where that absorption is strong, the index is uncertain too, even at long wavelengths. In a magnet one shift for all transitions is crude, and those within an ion's own shell, which colour many such crystals, are missing. Its magnetic order, with its orbitals, has less symmetry than the given structure, and so adds to any difference between polarisations. Domains, or warmth, would average that part out. Local fields would lower the index and the absorption most for light polarised perpendicular to its layers. In our tests on four layered semiconductors, that index less the one within the layers was 0.2 to 0.6 too high, so a large birefringence may be half the real one, and a small one many times too small or of the wrong sign. With Pu, spin–orbit coupling could lower the edge by anything from almost nothing to about 1.2 eV, and no value from this spectrum is corrected for that. If p, d or f levels of Pu, Sb and I form a band edge, spin–orbit coupling mixes them, which can brighten a weak or forbidden transition, though not one that parity forbids. r²SCAN+rVV10 misplaces the f levels of Pu, so the transitions from or to them are unreliable.", "The remaining notes are on the crystal's structure and ground state.", "The ground state's moments on plutonium are the spins alone, without the orbital moments that spin–orbit coupling brings. The real moments on plutonium, and their order, may be quite different, or they may vanish.", "The magnetic order is undecided, since the lowest states are too close to rank with confidence. The spins lie 7.4 Å or more apart and hardly couple, so they would be paramagnetic at all but the lowest temperatures."]}, "run_times": {"this_property": ["HSE06 single point with band energies, 2 runs (8 atoms, 3×3×3 k-mesh, bands at 10 k-points, spin-polarised): 12 min each on 16 vCPUs (Intel Xeon).", "PBEsol+U single point, 3 runs (8 atoms, 8 k-points, spin-polarised): 19 to 83 s each on 4 vCPUs (Intel Xeon), summing to 2.3 min.", "PBEsol+U search for the lowest filling of the orbitals (8 atoms, 8 k-points, spin-polarised, light settings): 3.3 min on 4 vCPUs (Intel Xeon).", "r²SCAN+rVV10 single point with independent-particle optics, 2 runs (8 atoms, 5×5×5 k-mesh, spin-polarised): 12 min (1 k-point for the optics, 28 empty bands) and 28 min (70 empty bands, k·p interpolation between the k-points) on 16 vCPUs (Intel Xeon).", "Together these used 17 vCPU-hours."]}}